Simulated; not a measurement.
{"formula": "Cd2GaSbO6", "space_group": "R3", "property": "spin–orbit splittings at the band edges", "method": {"name": "r²SCAN with spin–orbit coupling", "program": "dft", "known_error": "In our tests on 11 semiconductors with no atom heavier than tellurium, r²SCAN's split-off energies were typically 5% under the measured ones (in Carrier and Wei, arXiv:cond-mat/0403409), while its gaps are usually too narrow, and its spin splittings have had only one test against measurement (Sakano et al., arXiv:1205.3005)."}, "notes": ["The bands, and so the gap, were made self-consistent with spin–orbit coupling, with no atom moved.", "The remaining notes are on the crystal's structure and ground state.", "The gap of an oxide of Zn, Cd, In or tetravalent Sn in r²SCAN is often half the real one."], "structure": {"cell": {"a": 5.413, "c": 13.464}, "sites": [["Cd", "3a", 0, 0, 0], ["Cd", "3a", 0, 0, 0.4998], ["Ga", "3a", 0, 0, 0.2391], ["Sb", "3a", 0, 0, 0.7376], ["O", "9b", 0.0733, 0.3385, 0.8166], ["O", "9b", 0.0741, 0.7334, 0.316]], "relaxed_in": "r²SCAN", "starting_structure": "a calculated one from the Alexandria database"}, "values": {"r²SCAN_gap_without_the_coupling_eV": 1.73, "r²SCAN_gap_with_the_coupling_eV": 1.73, "valence_top_at": "Γ", "conduction_bottom_at": "Γ", "valence_spin_splitting_meV": 0, "valence_spin_splitting_coefficient_α_eV_Å": "under 0.05", "conduction_spin_splitting_meV": 0, "conduction_spin_splitting_coefficient_α_eV_Å": "under 0.05"}, "ground_state": {"method": "r²SCAN", "program": "dft", "energy_above_hull_meV_per_atom": 35, "magnetic_order": "none"}, "notes_on_the_results": {"notes": ["Without the coupling, neither edge is a threefold level that lies clear of the other bands, so no split-off energy is given.", "Spins at the valence edge: the band's two branches lie within 1 meV of each other. Near Γ they have no splitting that is linear in k, or one with a coefficient under 0.05 eV Å. The fit gives about 0.018, which is too small to be resolved here.", "Spins at the conduction edge: the band's two branches lie within 1 meV of each other. Near Γ they have no splitting that is linear in k, or one with a coefficient under 0.05 eV Å. The fit gives about 0.013, which is too small to be resolved here."]}, "run_times": {"this_property": ["r²SCAN+SOC single point with band energies (10 atoms, 98 k-points, with a search for the band edges over many further k-points): 23 s on 16 vCPUs (Intel Xeon)."]}}